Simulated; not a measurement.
{"formula": "RhBe", "space_group": "Pm-3m", "property": "orbital make-up of the electronic states", "method": {"name": "r²SCAN, with Löwdin's projections of the states", "program": "our DFT code", "known_error": "In our tests on 61 crystals, our DFT code and VASP agreed within 0.05 eV on a centre and 1 point on a share nine times in ten, but another choice of orbitals often changes a share by 10 to 60% of itself, and typically moves a centre by 0.1 eV, or by 0.3 for an early metal's d and 0.7 for a metal's p."}, "notes": ["Our DFT code projects the states on free atoms' orbitals, made orthogonal by Löwdin's method, and our own script averages over energy, so counts and shares are approximate.", "A shell's centre is the mean energy of the middle 80% of its filled states, over all its element's atoms, and its marks are the means around their 10% and 90% points. Its count includes its share of the bonds, so a formally empty shell has one too.", "Energies are from the Fermi level, and states are counted down to −12 eV. A shell may have gaps between its marks, so its centre is a mean and needn't be a level. Weight in a distant band can pull a mark far out, and the centre too.", "Densities of states are of both spins, and are converged to about 5%, except beside narrow peaks and in dips. Those at the Fermi level are averaged over about 0.1 eV, so beside a steep edge they take in its tail.", "The rest of the states lies in shells that aren't named, such as most elements' outer s, or in no orbital, as between the atoms. Most metals' empty p shells aren't projected on, so their neighbours' counts and shares take in part of that weight."], "values": {"filled_shells": {"Rh 4d": {"electrons_per_atom": 8.2, "centre_eV": -2.5, "lower_mark_eV": -5.0, "upper_mark_eV": -0.5}}, "states_at_the_fermi_level_per_eV_per_atom": 0.62, "mean_states_per_eV_per_atom_in_ranges_from_the_fermi_level": {"−1.5 to 0 eV": 1.08, "−0.3 to 0 eV": 0.8, "0 to 0.3 eV": 0.39, "0 to 1.5 eV": 0.24}, "shares_at_the_fermi_level_percent": {"Rh 4d": 83, "the rest": 17}, "states_at_the_fermi_level_per_eV_per_atom_of_its_element": {"Rh 4d": 1.02}}, "structure": {"cell": {"a": 2.764}, "sites": [["Rh", "1a", 0, 0, 0], ["Be", "1b", 0.5, 0.5, 0.5]], "relaxed_in": "r²SCAN", "starting_structure": "a calculated one from the Materials Project"}, "ground_state": {"method": "r²SCAN", "program": "our DFT code", "energy_above_hull_meV_per_atom": 0, "magnetic_order": "none"}, "notes_on_the_results": {"notes": ["Within 1.5 eV of the Fermi level the density of states, per eV and atom and averaged over about 0.1 eV, is highest (1.50) at −0.95 eV. It stays above half of that from −1.58 to −0.08 eV. Within 1.5 eV of the Fermi level it is lowest (0.12) at the upper end of that range."]}, "run_times": {"this_property": ["Our DFT code, r²SCAN single point with density of states (2 atoms, 13×13×13 k-mesh, 24×24×24 k-mesh for the density of states): 4 s on 4 vCPUs (AMD EPYC)."]}}